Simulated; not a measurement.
{"formula": "SrH2", "space_group": "P6_3/mmc", "property": "Seebeck coefficient against doping and temperature", "of": {"carriers": "electrons"}, "method": {"name": "Boltzmann equation at a constant relaxation time, on HSE06's bands with spin–orbit coupling, as our own script fitted them to its levels and r²SCAN's", "program": "The DFT code and BoltzTraP2 26.3.1", "known_error": "In our only tests with gaps over 1 eV in r²SCAN, on three oxides and TiCoSb, whose gaps reach 2.2 eV, it fell short of all 14 measured coefficients, typically by a third."}, "notes": ["BoltzTraP2 interpolated the bands from 100 k-points that symmetry leaves distinct, and misses further points near the edges by about 1 meV.", "Each mass is that of one parabolic band with as many electrons and the same conductivity or Seebeck coefficient.", "The values without an axis are for grains of all orientations side by side.", "While one sign of carrier conducts, the coefficient depends on how the relaxation time changes with energy, and not on its length. The second set of values has scattering in proportion to the density of states, which in doped crystals missed measurements by more, nearly always falling short, and sometimes had the wrong sign.", "The highest power factor is sought among the dopings of 10¹⁷ to 10²¹ per cm³ that give the coefficient the carriers' own sign, and leave the Fermi level within 0.5 eV of the gap.", "Doping only moves the Fermi level in the static crystal's bands, which is crude at 10²¹ per cm³. Phonon drag and polarons are left out, and whether the crystal can be so doped or so heated isn't calculated.", "The remaining notes are on the crystal's structure and ground state.", "A real form can lie above another if it is made at high pressure or temperature. DFT can also misrank two forms, as r²SCAN puts rutile above anatase, and hcp Co above bcc.", "The gap in r²SCAN is typically 20 to 30% too narrow, by our tests."], "values": {"net_doping_per_cm3": [1e+18, 1e+19, 1e+20, 1e+21], "seebeck_coefficient_microvolt_per_K": {"300 K": [-501, -306, -130, -33], "600 K": [-592, -395, -205, -65], "900 K": [-646, -448, -255, -94]}, "seebeck_coefficient_with_scattering_by_density_of_states_microvolt_per_K": {"300 K": [-448, -256, -94, -18], "600 K": [-542, -345, -161, -37], "900 K": [-595, -397, -206, -57]}, "seebeck_coefficient_by_axis_microvolt_per_K": {"a": {"300 K": [-501, -305, -129, -33], "600 K": [-592, -394, -204, -64], "900 K": [-645, -447, -253, -93]}, "c": {"300 K": [-502, -306, -130, -34], "600 K": [-594, -396, -206, -67], "900 K": [-648, -450, -257, -97]}}, "conductivity_over_relaxation_time_1e18_per_ohm_m_s": {"300 K": [0.066, 0.66, 6.5, 59], "600 K": [0.064, 0.64, 6.3, 58], "900 K": [0.062, 0.62, 6.2, 57]}, "conductivity_over_relaxation_time_by_axis_1e18_per_ohm_m_s": {"a": {"300 K": [0.06, 0.6, 5.9, 53], "600 K": [0.058, 0.58, 5.8, 52], "900 K": [0.057, 0.56, 5.6, 51]}, "c": {"300 K": [0.077, 0.76, 7.6, 70], "600 K": [0.075, 0.75, 7.4, 70], "900 K": [0.073, 0.73, 7.3, 69]}}, "fermi_level_above_the_conduction_band_bottom_eV": {"300 K": [-0.08, -0.02, 0.07, 0.32], "600 K": [-0.22, -0.1, 0.04, 0.31], "900 K": [-0.39, -0.21, -0.01, 0.3]}, "conductivity_mass_in_electron_masses": {"300 K": [0.43, 0.43, 0.44, 0.48], "600 K": [0.44, 0.44, 0.45, 0.49], "900 K": [0.45, 0.45, 0.46, 0.49]}, "seebeck_mass_in_electron_masses": {"300 K": [1.1, 1.1, 1.1, 1.1], "600 K": [1.1, 1.1, 1.1, 1.1], "900 K": [1.1, 1.1, 1.1, 1.1]}, "highest_power_factor_over_relaxation_time_1e10_W_per_m_K2_s": {"300 K": 11, "600 K": 30, "900 K": 54}, "doping_at_that_power_factor_per_cm3": {"300 K": 1e+20, "600 K": 3e+20, "900 K": 5e+20}, "seebeck_coefficient_at_that_power_factor_microvolt_per_K": {"300 K": -132, "600 K": -134, "900 K": -135}, "gap_of_these_bands_eV": 2.17}, "structure": {"cell": {"a": 4.107, "c": 5.698}, "sites": [["Sr", "2c", "1/3", "2/3", 0.25], ["H", "2a", 0, 0, 0], ["H", "2d", "1/3", "2/3", 0.75]], "relaxed_in": "r²SCAN", "starting_structure": "a calculated one from the Materials Project"}, "ground_state": {"method": "r²SCAN", "program": "dft", "energy_above_hull_meV_per_atom": 45, "magnetic_order": "none"}, "notes_on_the_results": {"notes": ["The bands are r²SCAN's, corrected by a fit to HSE06's own levels at 63 k-points. Near the edges the fit misses a point that is left out of it by about 1 meV, on average.", "The bands have a gap of 2.17 eV, against a gap of 1.81 eV in r²SCAN with spin–orbit coupling.", "Within 0.3 eV of their bottom, the conduction bands have minima at H (2 valleys, shared by 2 bands). Valleys with a barrier of under 15 meV between them count as one.", "The remaining notes are on the crystal's structure and ground state.", "The crystal lies 45 meV per atom above another structure of this formula, a measured one (COD 4030810) in space group Pnma."]}, "run_times": {"this_property": ["r²SCAN+SOC single point with band energies, 4 runs (6 atoms, 144 k-points): from 8 s (bands at 15 k-points) to 16 s (bands at 48 k-points) on 4 vCPUs (Intel Xeon), summing to 42 s.", "r²SCAN+SOC single point with band energies (6 atoms, 144 k-points, bands at 71 k-points): 6 s on 16 vCPUs (Intel Xeon).", "Gaussian-process model of a hybrid's correction to the bands, 3 runs: 1 s each on 4 vCPUs (AMD EPYC), summing to 3 s.", "HSE06+SOC single point with band energies, 2 runs (6 atoms, 100 k-points, light settings): 37 s (bands at 20 k-points) and 41 s (bands at 28 k-points) on 16 vCPUs (Intel Xeon).", "BoltzTraP2, band interpolation and Boltzmann transport (6 atoms, 4 bands, 100 irreducible k-points): 5 s on 4 vCPUs (AMD EPYC).", "BoltzTraP2, band interpolation and search for valleys (6 atoms, 4 bands, 100 irreducible k-points): 3 s on 4 vCPUs (AMD EPYC).", "Together these used 26 vCPU-minutes."]}}